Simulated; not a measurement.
{"formula": "RbFeS2", "space_group": "C2/c", "property": "magnetocrystalline anisotropy and orbital moments", "method": {"name": "r²SCAN with spin–orbit coupling, in the projected form, by second variation", "program": "dft", "known_error": "On insulators with first-row d³ or high-spin d⁵ ions in our tests, it missed the measured anisotropy by up to 0.35 meV per magnetic atom. On eight of those in the DFT code, second variation missed by up to 0.13 meV, which was half of that crystal's measured value, and gave the wrong sign for one with a tiny anisotropy. r²SCAN has no unique form for spins that can tilt. On 60 random magnets with small cells, in the DFT code but with older PAW data and coarser k-meshes, the spin–orbit part in its multicollinear form, which we trust less, differed from the projected form's by a median of 21%, and had the other sign for 6. In the projected form, second variation came within 10% of self-consistent runs for 56 of the 58 of those that had both."}, "notes": ["The anisotropy is for 0 K, and includes the dipolar energy. We haven't tested the orbital moments against measurements.", "The remaining notes are on the crystal's structure and ground state.", "Without a U, the gap in r²SCAN+rVV10 of a compound with moments on an open d shell can be several times too narrow.", "r²SCAN+rVV10 can choose the wrong magnetic order, or give one to a crystal that really has none."], "caution": "Some of these results are doubtful; see the notes after them.", "structure": {"cell": {"a": 7.14, "b": 11.604, "c": 5.44, "beta": 112.36}, "sites": [["Rb", "4e", 0, 0.1442, 0.25], ["Fe", "4e", 0, 0.5026, 0.25], ["S", "8f", 0.191, 0.3935, 0.0997]], "relaxed_in": "r²SCAN+rVV10", "starting_structure": "a calculated one from the Materials Project"}, "values": {"anisotropy_constant_MJ_per_m3": 0.025, "anisotropy_energy_meV_per_magnetic_atom": 0.016, "easy_axis": "b", "hard_axis": "[−0.10 0 1]", "direction_is_clear_of_the_known_error": false, "orbital_moments_μB": {"spins along b": {"Fe": 0.032}, "spins along [1 0 0.64]": {"Fe": 0.032}}}, "ground_state": {"method": "r²SCAN+rVV10", "program": "dft", "energy_above_hull_meV_per_atom": 0, "magnetic_order": "antiferromagnetic"}, "notes_on_the_results": {"notes": ["In the calculated order, spins are opposed in all of the Fe–Fe pairs at 2.72 Å. The real crystal's pattern can be another.", "Spin–orbit coupling is added to the collinear state by second variation. In r²SCAN the spin moments within atomic spheres are Fe ±3.25 μB. Without spin–orbit coupling, and on a rough k-mesh, the gap is about 1.3 eV.", "The easiest direction comes out as b. Spins along [1 0 0.64] cost 0.0162 meV per magnetic atom more, and along [−0.10 0 1], the hardest, 0.0554. The barrier between the first two is K = 0.0248 MJ/m³. K is less than semilocal functionals usually miss by in an insulator, so which direction is easier isn't settled.", "In meV per magnetic atom, the energy along [1 0 0.64] less that along b is made of +0.0146 from spin–orbit coupling in second variation and +0.0015 from the dipolar fields between the atoms (without a sample's shape). Half the change in each element's spin–orbit energy is Rb −0.0068, Fe +0.0139, S +0.0072. That splits what two elements cause together equally between them, and would add up to the first part if second order were exact.", "Orbital moments are means over a site's atoms, projected on orthogonalised (Löwdin) atomic orbitals, in second variation, and positive where parallel to the atom's spin.", "The dipolar part is summed over the spin density of the run without spin–orbit coupling. It leaves out each atom's field on itself, taking an atom to be all the points that lie nearest to it. With touching spheres as the atoms, it would be +0.0021 meV per magnetic atom, in place of +0.0015.", "In its projected form, r²SCAN sees the spin density only along the direction that is being tested, so a tilt of the spins away from that direction has no exchange field.", "The finest k-mesh has 384 points, with a smearing of 0.05 eV. The directions are compared by their free energies at that smearing. The PAW data and the cutoff, of 561 eV, are the defaults of the DFT code."]}, "run_times": {"this_property": ["r²SCAN single point (8 atoms, 48 k-points, spin-polarised): 25 s on 4 vCPUs (Intel Xeon).", "NumPy and SciPy, dipolar sum over the spin density: 6 s on 4 vCPUs (Intel Xeon).", "r²SCAN single point with force-theorem magnetic anisotropy, continued from the converged state, 2 runs (8 atoms, 48 k-points, spin-polarised): 66 s and 3.1 min (384-point k-mesh for the non-self-consistent bands) on 4 vCPUs (Intel Xeon).", "Together these used 19 vCPU-minutes."]}}